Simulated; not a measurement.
{"material": "amorphous As₄₉Te₅₁", "nominal_atomic_percent": {"As": 49.0, "Te": 51.0}, "how_its_cells_were_made": "A learned potential (a NEP) cooled 6 melts of about 100 atoms (starting temperature 1200 K) at 0.7 K/ps, under 0.3 GPa, and another, PET-MAD, annealed them. VASP, in r²SCAN+rVV10 without spin, then relaxed each glass's atoms and volume at 0 K. The melts were cooled under a load, which was chosen to bring six trial glasses near their measured densities. So fast a quench leaves more disorder than a real glass has, and the composition may really crystallise or unmix.", "cell": "Number 4 of 6. One cell's values scatter about the glass's.", "atoms_in_the_cell": {"As": 50, "Te": 52}, "structure": {"method": "A learned potential's quench, last relaxed in r²SCAN+rVV10 by our DFT code.", "cubic_cell_side_angstrom": 14.892, "positions_angstrom": {"As": [[5.81, 2.27, 9.75], [1.41, 13.08, 7.13], [3.33, 0.86, 14.49], [3.35, 4.63, 5.66], [7.66, 3.0, 11.21], [5.34, 1.95, 13.42], [1.18, 3.34, 12.57], [7.13, 14.72, 4.41], [6.88, 11.07, 0.8], [7.03, 1.52, 0.31], [12.51, 0.61, 0.61], [10.57, 1.13, 4.32], [7.67, 3.45, 4.84], [6.16, 9.49, 2.61], [7.74, 7.65, 2.12], [5.58, 8.97, 7.47], [4.92, 4.14, 14.48], [10.01, 12.68, 9.38], [5.7, 4.09, 8.08], [11.91, 10.8, 4.43], [9.96, 8.74, 2.52], [13.78, 4.26, 0.44], [6.96, 5.34, 11.61], [14.06, 2.38, 13.64], [14.14, 5.64, 11.28], [0.48, 13.04, 14.28], [12.97, 12.41, 14.06], [9.5, 4.96, 4.14], [1.27, 5.94, 5.23], [0.71, 6.9, 14.4], [10.16, 11.35, 11.46], [5.7, 9.54, 14.11], [2.57, 9.71, 1.03], [10.34, 14.22, 12.66], [10.61, 6.97, 7.09], [6.84, 5.99, 9.22], [7.55, 13.04, 9.81], [10.87, 9.28, 8.05], [0.03, 14.34, 12.17], [7.72, 11.48, 11.82], [0.72, 2.25, 6.53], [2.03, 8.01, 6.37], [4.64, 12.62, 7.28], [14.0, 0.99, 5.25], [12.56, 6.03, 9.39], [12.82, 12.45, 2.82], [3.68, 10.42, 8.0], [0.81, 8.08, 1.72], [4.59, 8.28, 1.09], [8.38, 1.68, 3.27]], "Te": [[14.58, 3.37, 9.94], [2.27, 0.89, 12.05], [12.28, 2.8, 11.76], [0.32, 14.81, 1.27], [8.44, 6.92, 5.57], [1.01, 12.17, 10.99], [4.57, 10.57, 10.46], [0.59, 13.74, 4.8], [10.34, 1.7, 13.83], [7.19, 11.92, 7.36], [9.33, 10.85, 3.97], [13.23, 7.76, 13.62], [4.86, 12.73, 1.25], [13.31, 11.18, 11.8], [3.08, 4.39, 8.26], [4.4, 7.94, 5.33], [10.79, 13.86, 1.93], [12.96, 10.46, 1.03], [12.53, 2.72, 2.2], [12.63, 1.02, 7.47], [2.07, 6.03, 2.73], [0.74, 9.8, 4.87], [1.79, 8.71, 12.83], [9.21, 3.78, 9.16], [4.19, 13.03, 13.48], [5.17, 1.72, 2.32], [11.69, 5.74, 14.81], [4.7, 7.55, 9.52], [11.07, 0.03, 10.25], [1.29, 7.14, 10.52], [10.22, 9.71, 0.06], [10.84, 3.37, 5.99], [2.65, 11.03, 3.31], [4.39, 5.28, 12.16], [12.33, 7.16, 5.07], [5.63, 1.03, 6.24], [13.23, 8.57, 9.01], [2.49, 2.36, 4.62], [9.49, 8.98, 10.31], [9.29, 14.24, 5.84], [7.69, 13.98, 12.71], [7.78, 7.94, 14.3], [13.5, 4.73, 5.65], [10.25, 6.02, 10.69], [7.79, 3.95, 14.88], [2.2, 3.31, 0.22], [1.82, 0.53, 8.21], [5.74, 4.26, 3.19], [12.1, 12.63, 6.32], [14.04, 12.15, 8.26], [4.24, 13.41, 9.78], [7.63, 1.05, 8.21]]}}, "density": {"method": "The volume that VASP's r²SCAN+rVV10 gave after the learned potential's quench.", "known_error": "It was about 4% under the measured density in 32 chalcogenide glasses and films.", "g_per_cm3": 5.22}, "thermal_conductivity": {"method": "Calculated by the harmonic theory of Allen and Feldman, in r²SCAN+rVV10 without spin, by our plane-wave PAW DFT code. That relaxed the cell's atoms again at its volume, to 0.003 eV/Å, and found its force constants by perturbation theory, at 300 eV and Γ. They were interpolated to 4×4×4 wavevectors, with the long-ranged forces of the Born charges. A mode's diffusivity sums its couplings to the others by the heat flux, and we gave that sum's delta function a Gaussian's standard deviation of 0.31 meV, which is four spacings of the lower half of the modes. The modes have Bose–Einstein statistics, and the structure is frozen at every temperature. Anharmonicity, the long free paths of sound waves, any electrons' heat and a film's interfaces are left out.", "known_error": "It usually reads low, and it failed its check on changes. For about 35 chalcogenide glasses and films at room temperature, it gave a median of about 0.75 of the measured value, and 0.6 to 1.15 for eight in ten. Most bulk selenides read about 0.7, as did Ge₂Sb₂Te₅, the best-measured film, while one laboratory's films and two Te-rich glasses mostly read high. It followed the changes among bulk Ge–Ga–Se glasses, but among like tellurides it did worse than assuming none. Other temperatures are unchecked, and many such glasses soften or crystallise below 600 K.", "cautions": ["Some of these results are doubtful; see the notes after them."], "at_300_k_w_per_m_k": 0.124, "along_x_y_and_z_at_300_k_w_per_m_k": [0.135, 0.124, 0.112], "by_temperature_w_per_m_k": {"100 K": 0.116, "150 K": 0.121, "200 K": 0.123, "250 K": 0.123, "300 K": 0.124, "400 K": 0.124, "500 K": 0.125, "600 K": 0.125}, "notes_on_the_results": {"cautions": ["In this cell, some interpolated modes away from Γ are imaginary, and are left out."]}}, "dielectric_response": {"method": "Perturbation theory in r²SCAN+rVV10 by our DFT code, on one shifted k-point, with the ions' part from the harmonic modes at Γ. One soft mode can dominate that part in a cell.", "known_error": "These weren't checked against measurements, and defect levels in a quenched cell's gap can inflate them. In 99 chalcogenide cells the electronic constant was a median 6% above that of a method in VASP, and the static one 9%. In this cell, the program warned that the k-points may be too few for this response.", "electronic_dielectric_constant": 17.0, "static_dielectric_constant": 31.1, "mean_born_charges_e": {"As": 0.72, "Te": -0.69}}, "run_times": ["r²SCAN+rVV10 relaxation, perturbation theory with a field and Allen–Feldman sums in our DFT code (102 atoms): 3,078 s on 16 vCPUs (AMD EPYC)."]}